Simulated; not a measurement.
{"formula": "Eu3Ni6Si2", "space_group": "Im-3m", "property": "relaxed structure and formation energy", "method": {"name": "r²SCAN", "program": "dft", "known_error": "On alloys and other crystals with few anions or none in our tests, it missed measured formation enthalpies by 0.05 eV per atom and volumes by 1.5% on average. Its competing phases and elements may have used any of our builds. Put on one zero, their energies agreed within 0.13 meV per atom in nine of ten, but about one magnetic run in fifty ended in another state."}, "notes": ["A learned potential took the relaxation's first steps, and DFT finished it. No distortion of lower symmetry was looked for, except any that an order of spins or orbitals brings, so the crystal may be unstable against one.", "The hull is built from a list of measured and predicted phases of these elements, in the same method. Most of those were relaxed by a learned potential and then loosely by DFT, which in a few left the potential's cell as it was.", "In our tests the cohesive energies of 22 transition metals missed by 0.4 eV per atom on average, and a compound carries its elements' errors in proportion.", "The states at the Fermi level are averaged over about 0.1 eV.", "Our list of phases has no other structure of this formula, so none was compared.", "r²SCAN puts Eu's filled 4f levels too high, which narrows the gap of a compound of divalent Eu or closes it, and its volume can be 5% too small. It also binds trivalent Eu too weakly, by about 0.6 eV for each Eu atom beyond its usual error, in our test against measurement.", "r²SCAN can choose the wrong magnetic order in a metal."], "structure": {"cell": {"a": 8.844}, "sites": [["Eu", "12e", 0.286, 0, 0], ["Ni", "24h", 0, 0.3277, 0.3277], ["Si", "8c", 0.25, 0.25, 0.25]], "relaxed_in": "r²SCAN", "before_relaxation": {"source": "a calculated one from the Materials Project", "space_group": "Im-3m", "cell": {"a": 8.89}, "sites": [["Eu", "12e", 0.2833, 0, 0], ["Ni", "24h", 0, 0.3292, 0.3292], ["Si", "8c", 0.25, 0.25, 0.25]]}}, "values": {"formation_energy_eV_per_atom": -0.393, "energy_above_hull_meV_per_atom": 57, "cohesive_energy_eV_per_atom": 4.37, "band_gap_eV": 0.0, "states_at_fermi_level_per_eV_per_atom": 0.63, "unenhanced_sommerfeld_coefficient_mJ_per_K2_per_mol_of_atoms": 1.47, "density_g_per_cm3": 8.3, "volume_Å3_per_atom": 15.72, "magnetic_order": "antiferromagnetic", "kind_of_order_is_decided_in_this_method": true, "net_moment_μB_per_formula_unit": 0.0, "dimensions_of_bonding": 3, "is_polar": false, "nearest_neighbours_Å": {"Ni–Si": 2.42, "Eu–Ni": 2.87}, "neighbours": {"Eu": "8 Ni (4 at 2.87 and 4 at 2.92 Å), 4 Si at 3.14 Å and 4 Eu at 3.58 Å", "Ni": "2 Si at 2.42 Å, 6 Ni (4 at 2.56 and 2 at 3.05 Å) and 4 Eu (2 at 2.87 and 2 at 2.92 Å)", "Si": "6 Ni at 2.42 Å and 6 Eu at 3.14 Å [icosahedron]"}, "lowest_mixture_of_other_formulas": [{"formula": "EuNi2Si", "space_group": "Pmmn", "share_of_atoms": 0.727, "formation_energy_eV_per_atom": -0.562, "structure_is_by_analogy": true}, {"formula": "EuNi2", "space_group": "Fd-3m", "share_of_atoms": 0.273, "formation_energy_eV_per_atom": -0.15, "structure_is_by_analogy": true}], "energy_above_that_mixture_meV_per_atom": 57}, "notes_on_the_results": {"notes": ["The formation energy is relative to distorted bcc Eu (antiferromagnetic in r²SCAN), ferromagnetic fcc Ni and diamond Si.", "The relaxed crystal is itself among the listed phases, one from the Materials Project, and the Materials Project or the COD lists a sample in its space group."]}, "run_times": {"relaxation_and_ground_state": ["The learned potential PET-OMat, first guess at the structure, which DFT may not use (22 atoms): 9 s on 4 vCPUs (AMD EPYC).", "r²SCAN single point, 4 runs (22 atoms, spin-polarised): from 17 s (3×3×3 k-mesh) to 27 s (108 k-points, light settings) on 4 vCPUs (AMD EPYC), summing to 94 s.", "r²SCAN single point, 14 runs (spin-polarised): from 17 s (22 atoms, 5×5×5 k-mesh, light settings) to 99 s (44 atoms, 64 k-points, light settings) on 16 vCPUs (AMD EPYC), summing to 8.9 min.", "r²SCAN relaxation, 2 runs (spin-polarised, 5 steps): 19 s (22 atoms, 5×5×5 k-mesh) and 37 s (44 atoms, 54 k-points) on 16 vCPUs.", "r²SCAN single point with band energies (44 atoms, 128 k-points, bands at 36 k-points, spin-polarised): 1.7 min on 16 vCPUs (AMD EPYC).", "Together these used 3.2 vCPU-hours."]}}